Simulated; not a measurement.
{"material": "amorphous SiO₂/largely crystalline HfO₂ with an oxide layer of 75% Ta and 25% Sc", "family": "dipole layers between amorphous silica and largely crystalline hafnia", "design": {"dopant": "Sc", "codopant": "Ta", "share": 75}, "added_cations_1e14_per_cm2": {"Sc": 1.81, "Ta": 5.44}, "method": "Learned potentials made this structure. NEP89 quenched the two films, and PET-MAD relaxed them, and then, with every mass set to 25 u, melted the middle of the stack at 5000 K, held it at 3200 K for 4.5 ps, cooled it to 1400 K in 9 ps and then to 100 K, and relaxed it. r²SCAN at 500 eV (PAW, Γ point, dipole correction) then relaxed it for up to 12 steps, towards 0.12 eV/Å. Atoms tagged 0 stayed where the potentials put them, and those tagged 2 moved as one body. The undoped stacks' and crystalline oxides' values were calculated beforehand in the DFT code, with the same PAW files. A threshold shift is the vacuum step of a blank, which is the same stack with a layer of HfO₂, less this stack's.", "check_against_measurements": "This method missed its check: for six elements, differences between mean shifts were 0.32 V off, where 0.25 was allowed and predicting no change gives 0.44. That supports a large change's direction, and not its size. The other quantities are unchecked. Measured with Sc alone, in other stacks: −0.05 V for a whole film of its oxide, with fixed charge taken out (Adachi et al., ECS Transactions 11(4), 157, 2007).", "limits": "There is no silicon channel, gate metal or fixed charge, and the layer was put at the interface by hand. The potentials have no explicit long-range electrostatics. PET-MAD's energies favour large dipoles more than r²SCAN's do, so it probably exaggerates differences between layers. The slab's free faces can set its gap. The melt's height is fixed by an assumed volume for each oxide, which the added thickness mostly repeats.", "note": "This is one small glass. Its step scatters from glass to glass by 0.6 to 1.2 V, depending on the layer, so only the mean of many is a prediction. A state's shares are as the DFT code divides it among the atoms, and another division would give other shares.", "zero_of_the_shifts": "The blank only adds HfO₂ to HfO₂, which should shift nothing, yet its vacuum step lies 0.26 ± 0.05 V from that of the stack with no layer, for an unknown cause. So the zero of these shifts is unsure by about that much, and those from the blank were mostly more negative than the measured ones. This layer's mean shift is negative from the blank and positive from the stack with no layer, so the calculation doesn't show which way it moves a threshold.", "threshold_shift_of_all_cells_V": {"mean": -0.075, "standard_error": 0.071, "cells": 124, "mean_from_the_stack_with_no_layer": 0.193}, "r2SCAN": {"vacuum_step_hafnia_less_silica_eV": -2.386, "slab_gap_eV": 3.317, "highest_filled_state_shares": {"O": 0.96, "Si": 0.04, "Hf": 0.0, "Ta": 0.0, "Sc": 0.0}, "lowest_empty_state_shares": {"O": 0.33, "Si": 0.0, "Hf": 0.05, "Ta": 0.6, "Sc": 0.01}, "threshold_shift_V": 1.332, "largest_force_left_eV_per_angstrom": 0.381, "dopants": {"Sc": {"effective_coordination_number": 4.17, "oxygen_bond_angstrom": 2.043, "share_of_its_oxygens_on_Si": 0.29, "share_of_its_oxygens_on_Hf": 0.29}, "Ta": {"effective_coordination_number": 4.25, "oxygen_bond_angstrom": 1.889, "share_of_its_oxygens_on_Si": 0.1, "share_of_its_oxygens_on_Hf": 0.4}}, "Si_O_Si_bridges": 46, "oxygens_on_one_Si": 4, "O_O_bonds": 0}, "structure_from_the_learned_potentials": {"cell_angstrom": [10.5, 10.5, 30.0], "elements": "O Si O O O Si Si Si Si O O Si O O Si O O Si O O O Si O O O O O Si Si Si O O O O O Si O Si O Si O O O Si Si O O O Si Si O O Si O Si O O O O O O Si O O Si O O O O O O Si Hf O O Hf O Hf O Hf O O Hf O Hf O O O O O Hf Hf Hf O O Hf O O O Hf O Hf O Hf O O O O Hf Hf Hf Hf O Hf O O O Hf O O O O O Hf O Hf O O O O Hf O O O O Hf O O O O O Hf O O O O O O O O O Ta Sc O O Ta O O Sc O Ta Ta O O O Ta O O Ta O", "tags": "00010110100001111010110111100011010001011100000110011110100001100101011122221121112222111111222122112222111122111222211221212211111221112122221111111111111111111111111111", "positions_angstrom": [[9.705, 2.914, 5.535], [5.353, 4.503, 6.946], [2.316, 9.972, 6.06], [5.962, 3.864, 10.954], [0.91, 6.389, 7.876], [9.891, 5.6, 11.724], [4.867, 0.884, 12.009], [0.956, 6.766, 6.277], [1.567, 7.304, 11.892], [6.154, 0.969, 8.142], [7.594, 1.298, 5.974], [10.492, 2.656, 8.686], [0.578, 3.699, 7.59], [7.788, 8.578, 10.554], [8.88, 3.428, 13.425], [1.497, 7.308, 10.251], [2.036, 10.172, 10.564], [9.18, 1.547, 6.312], [5.672, 9.724, 9.732], [6.654, 5.392, 6.567], [3.434, 3.73, 11.912], [2.097, 10.205, 12.196], [1.204, 1.643, 9.064], [0.914, 0.465, 12.988], [7.654, 0.848, 10.53], [5.318, 2.207, 12.812], [0.658, 4.55, 11.539], [7.882, 5.614, 7.572], [3.874, 9.891, 6.597], [2.011, 6.292, 9.062], [0.103, 6.866, 12.479], [6.466, 6.3, 10.224], [5.508, 2.968, 6.429], [2.629, 6.116, 12.218], [10.183, 0.298, 5.962], [0.75, 9.684, 6.526], [4.953, 0.424, 5.894], [7.844, 7.121, 9.887], [9.308, 1.839, 7.911], [5.05, 3.732, 12.316], [10.074, 0.278, 10.446], [5.511, 4.785, 13.42], [0.666, 5.363, 5.454], [6.073, 1.426, 6.576], [3.725, 6.947, 6.759], [9.153, 5.271, 6.728], [5.13, 4.514, 8.567], [2.39, 4.892, 9.773], [2.29, 4.737, 11.406], [10.303, 4.247, 6.269], [4.221, 5.457, 6.302], [9.644, 2.833, 10.108], [0.898, 0.119, 9.514], [8.966, 2.013, 12.526], [6.294, 4.769, 9.685], [3.804, 10.355, 8.161], [0.298, 9.077, 14.909], [2.442, 7.147, 5.823], [4.506, 8.368, 6.522], [0.769, 9.697, 8.159], [0.193, 8.203, 6.06], [6.885, 9.912, 10.789], [6.02, 10.239, 12.152], [7.91, 7.113, 8.223], [4.909, 0.551, 9.111], [2.068, 8.633, 12.608], [7.689, 4.542, 8.794], [4.528, 1.379, 10.437], [3.37, 6.848, 8.355], [8.185, 10.108, 15.203], [9.139, 6.274, 10.445], [9.083, 1.492, 10.905], [0.886, 6.402, 24.108], [0.877, 2.4, 22.54], [0.886, 4.925, 22.724], [4.384, 1.148, 24.12], [0.783, 0.568, 18.94], [2.567, 9.949, 19.133], [2.635, 5.252, 24.54], [2.656, 4.775, 19.318], [4.058, 0.902, 18.477], [7.747, 8.541, 18.793], [6.133, 3.811, 23.014], [6.136, 10.5, 24.546], [0.882, 1.145, 24.12], [7.882, 10.179, 22.726], [5.421, 2.226, 16.319], [2.748, 3.52, 20.921], [4.406, 5.913, 18.934], [10.138, 1.406, 15.501], [6.212, 4.817, 19.065], [4.358, 2.089, 20.5], [7.884, 6.401, 24.111], [4.38, 7.649, 22.532], [0.884, 10.18, 22.718], [0.85, 2.006, 20.452], [2.632, 2.442, 24.494], [7.879, 2.401, 22.534], [0.951, 8.526, 18.788], [9.755, 4.644, 19.056], [6.136, 7.691, 24.488], [7.883, 1.15, 24.118], [4.385, 10.176, 22.731], [2.634, 3.81, 23.018], [9.563, 3.493, 20.745], [2.55, 8.773, 20.851], [1.975, 4.358, 14.861], [6.197, 6.232, 20.6], [6.133, 9.063, 23.016], [9.633, 9.066, 23.004], [9.576, 9.993, 19.229], [4.428, 7.366, 20.428], [10.349, 3.556, 14.085], [4.384, 6.396, 24.115], [2.627, 7.694, 24.485], [9.626, 2.446, 24.496], [7.879, 7.651, 22.525], [0.905, 7.285, 20.425], [2.653, 6.25, 20.728], [9.635, 5.256, 24.538], [4.383, 4.925, 22.725], [9.558, 0.976, 20.71], [9.634, 7.696, 24.475], [6.139, 9.882, 19.093], [4.38, 2.397, 22.535], [2.632, 9.062, 23.01], [1.055, 3.347, 19.021], [0.952, 5.833, 18.86], [9.7, 6.18, 20.62], [6.164, 3.524, 20.804], [7.942, 7.254, 20.398], [9.635, 0.002, 24.536], [6.134, 5.25, 24.539], [9.623, 8.732, 20.806], [6.17, 8.751, 20.853], [7.835, 2.083, 20.358], [2.629, 10.499, 24.539], [7.782, 3.259, 18.686], [7.883, 4.928, 22.723], [0.886, 7.65, 22.522], [6.131, 2.442, 24.489], [9.632, 3.813, 23.019], [2.666, 0.954, 20.611], [8.012, 5.8, 18.863], [4.341, 8.819, 19.014], [8.89, 9.723, 12.675], [2.277, 2.105, 16.275], [6.396, 4.662, 16.888], [3.079, 4.358, 17.237], [7.802, 3.498, 14.65], [6.151, 9.686, 17.065], [3.877, 2.354, 17.23], [6.254, 5.603, 15.046], [4.452, 3.344, 18.887], [8.729, 4.773, 12.516], [0.897, 8.703, 16.635], [3.5, 0.332, 12.648], [1.53, 6.952, 16.326], [7.391, 3.026, 16.553], [9.587, 9.16, 17.24], [0.551, 2.981, 15.728], [2.782, 5.612, 15.874], [6.016, 0.954, 20.451], [7.907, 0.594, 18.835], [4.389, 6.281, 15.378], [7.703, 8.888, 16.469], [2.319, 9.757, 17.003], [9.928, 3.856, 16.966], [9.794, 10.449, 13.962], [7.3, 7.311, 15.605]]}, "structure_after_r2SCAN": {"cell_angstrom": [10.5, 10.5, 30.0], "elements": "O Si O O O Si Si Si Si O O Si O O Si O O Si O O O Si O O O O O Si Si Si O O O O O Si O Si O Si O O O Si Si O O O Si Si O O Si O Si O O O O O O Si O O Si O O O O O O Si Hf O O Hf O Hf O Hf O O Hf O Hf O O O O O Hf Hf Hf O O Hf O O O Hf O Hf O Hf O O O O Hf Hf Hf Hf O Hf O O O Hf O O O O O Hf O Hf O O O O Hf O O O O Hf O O O O O Hf O O O O O O O O O Ta Sc O O Ta O O Sc O Ta Ta O O O Ta O O Ta O", "tags": "00010110100001111010110111100011010001011100000110011110100001100101011122221121112222111111222122112222111122111222211221212211111221112122221111111111111111111111111111", "positions_angstrom": [[9.705, 2.914, 5.535], [5.353, 4.503, 6.946], [2.316, 9.972, 6.06], [6.015, 3.728, 10.873], [0.91, 6.389, 7.876], [9.903, 5.534, 11.743], [4.892, 0.792, 12.012], [0.956, 6.766, 6.277], [1.595, 7.223, 11.892], [6.154, 0.969, 8.142], [7.594, 1.298, 5.974], [10.492, 2.656, 8.686], [0.578, 3.699, 7.59], [7.781, 8.529, 10.551], [8.939, 3.263, 13.363], [1.505, 7.28, 10.263], [2.004, 10.198, 10.628], [9.18, 1.547, 6.312], [5.651, 9.69, 9.699], [6.654, 5.392, 6.567], [3.463, 3.651, 11.81], [2.127, 10.137, 12.253], [1.204, 1.643, 9.064], [1.008, 0.32, 13.223], [7.645, 0.783, 10.418], [5.32, 2.128, 12.801], [0.669, 4.482, 11.533], [7.882, 5.614, 7.572], [3.874, 9.891, 6.597], [2.011, 6.292, 9.062], [0.133, 6.795, 12.49], [6.465, 6.249, 10.245], [5.508, 2.968, 6.429], [2.641, 6.019, 12.209], [10.183, 0.298, 5.962], [0.75, 9.684, 6.526], [4.953, 0.424, 5.894], [7.843, 7.069, 9.893], [9.308, 1.839, 7.911], [5.074, 3.619, 12.205], [10.068, 0.265, 10.425], [5.584, 4.674, 13.272], [0.666, 5.363, 5.454], [6.073, 1.426, 6.576], [3.725, 6.947, 6.759], [9.153, 5.271, 6.728], [5.13, 4.514, 8.567], [2.37, 4.87, 9.738], [2.3, 4.663, 11.36], [10.303, 4.247, 6.269], [4.221, 5.457, 6.302], [9.628, 2.837, 10.078], [0.904, 0.117, 9.517], [8.864, 1.986, 12.37], [6.301, 4.731, 9.671], [3.804, 10.355, 8.161], [0.556, 8.496, 14.829], [2.442, 7.147, 5.823], [4.506, 8.368, 6.522], [0.769, 9.697, 8.159], [0.193, 8.203, 6.06], [6.884, 9.863, 10.721], [6.08, 10.186, 12.121], [7.91, 7.113, 8.223], [4.909, 0.551, 9.111], [2.117, 8.551, 12.58], [7.689, 4.542, 8.794], [4.517, 1.322, 10.465], [3.37, 6.848, 8.355], [8.378, 9.278, 15.189], [9.12, 6.212, 10.488], [9.047, 1.469, 10.817], [1.15, 5.334, 23.962], [1.142, 1.332, 22.393], [1.15, 3.857, 22.578], [4.648, 0.08, 23.974], [1.042, -0.408, 18.803], [2.83, 8.965, 18.984], [2.9, 4.184, 24.394], [2.924, 3.787, 19.206], [4.155, 0.01, 18.295], [8.014, 7.507, 18.644], [6.398, 2.744, 22.868], [6.4, 9.432, 24.4], [1.146, 0.077, 23.973], [8.146, 9.111, 22.579], [5.481, 1.362, 16.083], [3.018, 2.491, 20.787], [4.637, 4.944, 18.799], [9.833, 0.996, 15.336], [6.44, 3.803, 18.903], [4.582, 1.092, 20.311], [8.148, 5.333, 23.964], [4.645, 6.581, 22.386], [1.148, 9.112, 22.572], [1.105, 0.992, 20.313], [2.897, 1.374, 24.348], [8.143, 1.334, 22.388], [1.201, 7.566, 18.636], [10.071, 3.703, 18.913], [6.401, 6.623, 24.341], [8.147, 0.082, 23.972], [4.649, 9.108, 22.585], [2.898, 2.742, 22.872], [9.771, 2.473, 20.556], [2.8, 7.746, 20.707], [2.3, 3.488, 14.634], [6.444, 5.208, 20.449], [6.398, 7.995, 22.869], [9.897, 7.998, 22.858], [9.868, 8.994, 19.141], [4.676, 6.351, 20.29], [10.415, 3.234, 14.03], [4.649, 5.328, 23.969], [2.892, 6.626, 24.339], [9.89, 1.378, 24.35], [8.144, 6.583, 22.379], [1.188, 6.301, 20.274], [2.916, 5.232, 20.634], [9.899, 4.188, 24.392], [4.647, 3.857, 22.578], [9.818, -0.031, 20.59], [9.898, 6.629, 24.329], [6.42, 8.853, 19.016], [4.645, 1.33, 22.389], [2.897, 7.994, 22.864], [1.311, 2.378, 18.937], [1.257, 4.892, 18.724], [9.99, 5.164, 20.475], [6.423, 2.486, 20.639], [8.202, 6.204, 20.254], [9.899, -1.066, 24.39], [6.398, 4.182, 24.392], [9.89, 7.693, 20.679], [6.46, 7.698, 20.732], [8.082, 1.091, 20.158], [2.894, 9.432, 24.393], [7.944, 2.198, 18.409], [8.148, 3.861, 22.576], [1.15, 6.583, 22.375], [6.395, 1.374, 24.343], [9.896, 2.746, 22.873], [2.916, -0.077, 20.5], [8.275, 4.752, 18.749], [4.604, 7.861, 18.924], [9.055, 9.572, 12.627], [2.324, 1.215, 16.071], [6.507, 3.776, 16.81], [3.194, 3.416, 17.11], [7.829, 3.201, 14.572], [6.361, 8.744, 17.004], [3.944, 1.439, 17.027], [6.455, 4.902, 14.99], [4.65, 2.381, 18.711], [8.808, 4.715, 12.632], [1.14, 7.838, 16.468], [3.554, 0.222, 12.687], [1.613, 6.064, 16.075], [7.411, 2.161, 16.296], [9.848, 8.285, 17.131], [0.724, 2.297, 15.443], [2.94, 4.739, 15.782], [6.239, -0.053, 20.279], [8.18, -0.453, 18.741], [4.558, 5.469, 15.543], [7.954, 8.01, 16.44], [2.628, 8.779, 16.874], [10.468, 3.223, 16.83], [9.934, 9.915, 14.064], [7.635, 6.451, 15.55]]}, "run_times": ["melt and quench of 2 cells with the learned potential PET-MAD, 64 runs (170 atoms): 2,195 to 5,505 s each on 4 vCPUs (AMD EPYC, Intel Xeon).", "r²SCAN relaxation, 126 runs (170 atoms): 146 to 971 s each on 16 vCPUs (AMD EPYC, Intel Xeon).", "HSE06 single point, 4 runs (170 atoms): 446 to 531 s each on 16 vCPUs (AMD EPYC)."]}